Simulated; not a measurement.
{"reaction": "[Sn(C₆H₄O₂)(OH)₂(H₂O)₂] ⇌ [Sn(C₆H₄O₂)(OH)₃(H₂O)]⁻ + H⁺", "what": "Loss of a proton from Sn(IV) with 1 × catecholate, at a net charge of 0", "ligand": {"name": "catecholate", "as_a_neutral_molecule": "C₆H₆O₂", "SMILES_without_its_movable_protons,_and_with_its_donors_numbered": "[O-:1]c1ccccc1[O-:2]"}, "about": "An equilibrium in water at 25 °C and infinite dilution, of the sort that decides what wet etches, cleans and polishes dissolve and keep in solution. A complex here has one central atom, and is given in its lowest form found, with whatever number of bound waters that has. Ions and ligands are crossed to fill series, so many of these species would really precipitate, polymerise or react further, or form too slowly to be seen, and none of that is considered.", "series": ["Loss of a proton from M(IV) with 1 × catecholate, at a net charge of 0", "Loss of a proton from Sn(IV) with 1 × L, at a net charge of 0", "Loss of a proton from Sn(IV) with n × catecholate, at a net charge of 0", "Loss of a proton from Sn(IV) with 1 × catecholate, at a net charge of q"], "method": {"solvent": "There are two models of the water, both inside a continuum. The fuller one gives each solute 12 explicit outer waters, beyond any that are bound to its centre. The other has no outer waters. The continuum has no hydrogen bonds, and hydrates small or highly charged ions too weakly, so without outer waters a reaction that neutralises charge is often too favourable by many powers of ten.", "structures": "The learned potential OrbMol-v2, with a cheap continuum and corrections from DFT, searched the number of bound waters, the donors, the protons' places, the shape and the conformation. The lowest forms were then relaxed in B3LYP-D4 by PySCF, in C-PCM water with SMD's radii, with def2-SVP on H to F, def2-TZVP on heavier atoms (less the main groups' f functions), and diffuse functions on N, chalcogens and halogens. They were ranked by their free energy in ωB97M-V, the main method, less 8 kJ/mol for each bound water, which is our estimate of its gain from outer waters. The lowest was given outer waters, as were any close second and any likely form with one or two more bound waters, which may last only among outer ones. The lowest of those was then taken, by that method and the potential's vibrations, or by DFT's own where those were in doubt. It's used in every method. The model with no outer waters uses the form from which that cluster was begun, which needn't be its own lowest. Except under its clusters, a species is described below as it is with no outer waters.", "outer_waters": "The learned potential searched about 250 arrangements of the outer waters on that form, and B3LYP-D4 relaxed the whole of the likeliest cluster in which the solute keeps its protons and ligands. Its vibrations are from one-sided differences of DFT's forces, less the potential's estimate of their anharmonic error. A solute X has the chemical potential of X(H₂O)₁₂, less that of (H₂O)₁₂ at a twelfth of the liquid's concentration. One minimum so stands for the liquid's many arrangements. Bound waters may come off as it relaxes, which leaves more than 12 outer ones, and those further ones are subtracted at water's own chemical potential. The solute's conformation isn't searched again among the waters, so it may keep an inner hydrogen bond that they would really open. A free ligand, or an ion with only water's ligands, usually has the mean of two or three independent searches. Any CCSD(T) value with outer waters is ωB97M-V's, plus what CCSD(T) changes in the reaction without them, in which each proton is for this counted as H₃O⁺ less H₂O. There is none if a species has another form among the waters.", "free_energies": "All methods share the terms for nuclear motion: a rigid rotor with B3LYP-D4's unscaled harmonic vibrations, from differences of its forces, with Grimme's free-rotor entropy for modes under about 100 cm⁻¹. Small imaginary wavenumbers, which waters' nearly free turns often give, count as real. The terms include the spin's multiplicity and the symmetry number, which for a complex and its clusters is that of its donors on the nearest ideal polyhedron, halved if it's chiral and its ligand isn't. A linear complex has the whole molecule's, if that is larger. Other forms, conformers and orbital degeneracy aren't counted. Solutes are at 1 mol/L, and water is the pure liquid.", "energies": "Final energies are single points by PySCF, in the def2-TZVPD basis with density fitting, in SMD's continuum of water at 25 °C, with SMD18's radii for Br and I and at least 2 Å for each metal. Elements past Kr have def2's scalar-relativistic core potentials, and there is no other relativity, no spin–orbit coupling and no counterpoise correction. The second continuum is C-PCM, with 1.2 times the van der Waals radii (1.32 Å for H, and at least 2.4 Å for metals) and no surface tensions. The values in a vacuum are on the same structures. There most ions with two or more negative charges don't bind their last electrons, which only the basis holds in. CCSD(T) is a composite estimate of its basis limit in a vacuum, with ωB97M-V's solvation energy added: Hartree–Fock in quadruple zeta, MP2's correlation extrapolated from triple and quadruple zeta (both by PySCF), and Psi4's DLPNO-CCSD(T) less its local MP2 in triple zeta, with its normal cut-offs, but for a tight one on pairs and looser ones on triples. The bases are jun-cc-pV(n+d)Z for H, B to F and Al to Cl, cc-pwCVnZ for the d block, and aug-cc-pwCVnZ less its highest diffuse shell for the heavier p block, with core potentials from Cu on. The d block's outer cores and the heavier p block's d shells are correlated, and other cores are frozen. On 14 small reactions of ours, the local approximation was 0.014 eV (0.6% of their mean size) from canonical CCSD(T) on average, and at most 0.04 eV (3%), and bound every complex a little too weakly.", "water": "With outer waters, a water molecule's chemical potential is the step from (H₂O)₁₂ to (H₂O)₁₃, by the means of about 16 searches of each. Without them, it's that of one molecule in the continuum, at 55.34 mol/L.", "protons": "With outer waters, the proton's chemical potential is calculated, as the step from (H₂O)₁₂ to H⁺(H₂O)₁₂. Without them it isn't calculated: its hydration free energy is −1112.5 kJ/mol, which Tissandier and colleagues derived from measurements (as given by Kelly, Cramer and Truhlar, J. Phys. Chem. B 111, 408).", "properties": "Charges, spins and Wiberg's bond orders are of ωB97M-V's orbitals in SMD, in intrinsic atomic orbitals that are built on the free atoms' Hartree–Fock orbitals. The frontier levels are that calculation's too, where the lowest empty one is often a diffuse state, and the dipole is about the centre of mass.", "tests": "Of 464 species that were searched again with twice the starts, 13 came out over 14 kJ/mol lower with outer waters, which is 2.5 powers of ten in a constant, and 13 as much higher. The largest fall was 25 kJ/mol. Of 925 searches of outer waters on ions that had several, 1 ended over 25 kJ/mol above their middle one, or the lower of two. Such a stray is left out, but wouldn't be noticed in a complex with a ligand, which nearly always has only one. In 189 reactions with no outer waters, ωB97M-V/def2-QZVPPD was 2.9 kJ/mol from the main method on average (4.2% of their free energies' mean size). In 189 reactions with no outer waters, ωB97M-V by Psi4 was 0.9 kJ/mol from the main method on average (1.3% of their free energies' mean size).", "runs": "The runs below include those on rival forms, whose warnings needn't apply to the forms that are used."}, "results": [{"model": "with 12 outer waters", "equation": "[Sn(C₆H₄O₂)(OH)₂(H₂O)₂] ⇌ [Sn(C₆H₄O₂)(OH)₃(H₂O)]⁻ + H⁺", "known_error": "Against 183 pKa values of complexes and oxoacids that were measured, or follow from measured constants, ωB97M-V's values with 12 outer waters were 1.6 powers of ten off on average (26% of their mean size), with a mean error of −0.3. The other methods' average misses were: PBE0-D3(BJ) 2.2, r²SCAN-D4 2.6, CCSD(T) 2.1 (on 81). Between like-charged cases that differ only in the ion or the ligand, the 1548 changes were off by 55% of their measured mean size, and 90% of the 1221 of a power of ten or more had the right sign. Within one oxidation state, the 563 changes were off by 80% of their measured mean size, and 85% of the 362 of a power of ten or more had the right sign. The check of ωB97M-V, whose marks were 2 powers of ten, 50% and 85%, was missed. For the 50 with this case's charges, the mean error was −1.0, with a standard deviation of 2.2. For the 2 with this ion, the mean error was −1.9. Too few have this ligand to give an error for those.", "scatter": "Independent searches of one solute's outer waters scatter by about 6 kJ/mol, which here is a standard deviation of about 1.4 in the value.", "pKa": {"ωB97M-V": 4.2, "PBE0-D3(BJ)": 3.9, "r²SCAN-D4": 3.1, "CCSD(T)": 4.6}, "agreement": "The 4 methods agree in sign, and span 1.5, or 36% of ωB97M-V's value. They share the structures and the model of the water, whose errors aren't in that spread."}, {"model": "with no outer waters", "equation": "[Sn(C₆H₄O₂)(OH)₂(H₂O)₂] ⇌ [Sn(C₆H₄O₂)(OH)₃(H₂O)]⁻ + H⁺", "known_error": "Against 184 pKa values of complexes and oxoacids that were measured, or follow from measured constants, ωB97M-V's values with no outer waters were 3.7 powers of ten off on average (61% of their mean size), with a mean error of −1.6. The other methods' average misses were: PBE0-D3(BJ) 3.7, r²SCAN-D4 3.6, LC-ωPBE-D3(BJ) 3.8, CCSD(T) 4.3 (on 98). Between like-charged cases that differ only in the ion or the ligand, the 1583 changes were off by 91% of their measured mean size, and 87% of the 1256 of a power of ten or more had the right sign. Within one oxidation state, the 564 changes were off by 118% of their measured mean size, and 85% of the 363 of a power of ten or more had the right sign. The check of ωB97M-V, whose marks were 2 powers of ten, 50% and 85%, was missed. For the 51 with this case's charges, the mean error was −1.4, with a standard deviation of 3.9. For the 2 with this ion, the mean error was −1.9. Too few have this ligand to give an error for those.", "pKa": {"ωB97M-V": 0.8, "PBE0-D3(BJ)": 3.6, "r²SCAN-D4": 2.4, "LC-ωPBE-D3(BJ)": 3.5, "CCSD(T)": 2.9}, "agreement": "The 5 methods agree in sign, and span 2.8. They share the structures and the model of the water, whose errors aren't in that spread.", "in_another_continuum": {"ωB97M-V in C-PCM": 0.3}}], "free_energy's_parts_kJ_per_mol": {"ωB97M-V energy in a vacuum": 1315.9, "ωB97M-V SMD solvation": -144.7, "the protons' cited hydration": -1112.5, "B3LYP-D4 nuclear motion, with spin and symmetry": -53.8, "total with no outer waters": 4.8, "ωB97M-V change to the model with outer waters": 19.1, "total with 12 outer waters": 23.9}, "species": [{"species": "[Sn(C₆H₄O₂)(OH)₂(H₂O)₂]", "spin": "singlet", "coordination_number": 6, "shape": "octahedral", "opposite_each_other": ["H₂O and H₂O", "OH and phenolic O of C₆H₄O₂", "OH and phenolic O of C₆H₄O₂"], "bonds_to_the_centre": [{"donor": "phenolic O of C₆H₄O₂", "B3LYP-D4_lengths_Å": [2.064, 2.069], "ωB97M-V_bond_orders": [0.51, 0.51]}, {"donor": "OH", "B3LYP-D4_lengths_Å": [2.007, 2.011], "ωB97M-V_bond_orders": [0.63, 0.63]}, {"donor": "H₂O", "B3LYP-D4_lengths_Å": [2.257, 2.258], "ωB97M-V_bond_orders": [0.29, 0.29]}], "ωB97M-V_charges_e": {"Sn": 1.96, "C₆H₄O₂": -1.24, "H₂O, on average": 0.19, "OH, on average": -0.55}, "most_positive_proton": {"on": "O", "ωB97M-V_charge_e": 0.446, "B3LYP-D4_bond_length_Å": 0.974}, "ωB97M-V_levels_eV": {"highest filled": -7.808, "lowest empty": 0.256}, "ωB97M-V_dipole_D": 6.0, "ωB97M-V_SMD_solvation_energy_kJ_per_mol": -152.3, "CCSD_T1_diagnostic": 0.0139, "B3LYP-D4_zero_point_energy_kJ_per_mol": 425.5, "symmetry_number": 2, "searched": {"relaxations by the learned potential": 176, "constitutions ranked by DFT": 14, "forms that DFT began to relax": 9}, "other_forms": [{"form": "[Sn(C₆H₄O₂)(OH)₂(H₂O)]", "spin": "singlet", "shape": "trigonal bipyramidal", "donors": {"phenolic O of C₆H₄O₂": 2, "OH": 2, "H₂O": 1}, "free_energy_above_it_with_no_outer_waters_kJ_per_mol": {"ωB97M-V": 18.0, "PBE0-D3(BJ)": 13.5, "r²SCAN-D4": 22.3, "LC-ωPBE-D3(BJ)": 13.8}}], "B3LYP-D4_harmonic_wavenumbers_cm⁻¹": "33 76 82 97 105 123 140 142 161 166 183 190 216 229 260 270 298 305 322 470 485 494 530 552 567 572 580 638 644 659 671 757 759 805 848 872 872 879 948 991 1042 1109 1145 1216 1276 1288 1360 1480 1507 1571 1575 1622 1638 3171 3179 3187 3195 3715 3717 3782 3783 3791 3793", "B3LYP-D4_atoms_Å": "Sn 0.000 0.000 0.000; O -1.082 1.068 -1.405; C -2.064 1.798 -0.826; C -2.928 2.611 -1.564; C -3.927 3.349 -0.913; C -4.065 3.272 0.476; C -3.203 2.459 1.227; C -2.203 1.720 0.588; O -1.346 0.922 1.265; H -2.808 2.662 -2.650; H -4.598 3.983 -1.499; H -4.843 3.847 0.986; H -3.297 2.391 2.314; O 1.324 1.796 0.345; O 0.730 -1.037 1.555; O -1.478 -1.667 -0.361; O 1.331 -0.682 -1.344; H 1.235 2.208 1.223; H 1.150 -0.323 -2.227; H -1.142 -2.568 -0.204; H 1.500 -1.562 1.284; H -1.879 -1.677 -1.248; H 2.276 1.641 0.212", "its_clusters_with_outer_waters": [{"hydrogen_bonds_given_to_the_outer_waters": 6, "hydrogen_bonds_taken_from_them": 7, "ωB97M-V_charge_on_them_e": 0.03, "B3LYP-D4_bonds_to_the_centre_Å": {"phenolic O of C₆H₄O₂": [2.077, 2.089], "OH": [2.031, 2.046], "H₂O": [2.172, 2.172]}, "ωB97M-V_chemical_potential_less_that_with_no_outer_waters_kJ_per_mol": -36.4}], "the_first_cluster's_B3LYP-D4_atoms_Å": "Sn 0.000 0.000 0.000; O -1.093 1.131 -1.356; C -2.234 1.617 -0.822; C -3.107 2.445 -1.535; C -4.278 2.919 -0.926; C -4.577 2.570 0.394; C -3.707 1.742 1.118; C -2.540 1.265 0.518; O -1.670 0.446 1.174; H -2.860 2.709 -2.566; H -4.955 3.564 -1.492; H -5.490 2.939 0.869; H -3.928 1.459 2.150; O 0.903 1.845 0.705; O 0.883 -1.110 1.453; O -1.019 -1.779 -0.716; O 1.536 -0.230 -1.332; H 0.919 2.016 1.710; H 1.194 -0.149 -2.248; H -0.480 -2.644 -0.670; H 1.563 -1.682 1.041; H -1.380 -1.726 -1.643; H 1.831 1.951 0.355; O -1.456 1.090 3.872; H -1.071 0.310 4.337; H -1.569 0.800 2.939; O 0.381 -3.961 -0.650; H 0.201 -4.437 0.200; H 1.287 -3.589 -0.559; O 2.111 -0.197 3.685; H 3.035 -0.485 3.703; H 1.730 -0.532 2.829; O -0.256 -5.160 1.731; H -0.405 -4.326 2.251; H 0.480 -5.609 2.173; O 3.233 1.761 -0.624; H 3.990 1.407 -0.133; H 2.778 0.970 -1.013; O -3.081 -1.735 2.088; H -2.600 -0.953 1.729; H -3.413 -2.202 1.307; O -0.164 -1.072 5.092; H -0.407 -1.764 4.433; H 0.722 -0.782 4.786; O 2.675 -2.472 -0.370; H 3.630 -2.588 -0.481; H 2.419 -1.669 -0.891; O -0.682 -2.767 2.940; H -1.597 -2.506 2.675; H -0.107 -2.185 2.378; O 0.013 0.313 -3.737; H -0.455 0.828 -3.044; H -0.539 -0.492 -3.794; O 0.949 2.256 3.266; H 0.047 1.954 3.547; H 1.523 1.497 3.523; O -1.917 -1.728 -3.256; H -2.796 -1.328 -3.366; H -1.996 -2.618 -3.636"}, {"species": "[Sn(C₆H₄O₂)(OH)₃(H₂O)]⁻", "spin": "singlet", "coordination_number": 6, "shape": "octahedral", "opposite_each_other": ["H₂O and OH", "OH and phenolic O of C₆H₄O₂", "OH and phenolic O of C₆H₄O₂"], "bonds_to_the_centre": [{"donor": "phenolic O of C₆H₄O₂", "B3LYP-D4_lengths_Å": [2.09, 2.096], "ωB97M-V_bond_orders": [0.47, 0.47]}, {"donor": "OH", "B3LYP-D4_lengths_Å": [2.028, 2.034, 2.043], "ωB97M-V_bond_orders": [0.59, 0.58, 0.57]}, {"donor": "H₂O", "B3LYP-D4_lengths_Å": [2.403], "ωB97M-V_bond_orders": [0.21]}], "ωB97M-V_charges_e": {"Sn": 1.93, "C₆H₄O₂": -1.3, "OH, on average": -0.59, "H₂O": 0.14}, "most_positive_proton": {"on": "O", "ωB97M-V_charge_e": 0.431, "B3LYP-D4_bond_length_Å": 0.972}, "ωB97M-V_levels_eV": {"highest filled": -7.582, "lowest empty": 0.466}, "ωB97M-V_dipole_D": 6.99, "ωB97M-V_SMD_solvation_energy_kJ_per_mol": -297.0, "CCSD_T1_diagnostic": 0.0144, "B3LYP-D4_zero_point_energy_kJ_per_mol": 391.3, "symmetry_number": 1, "searched": {"relaxations by the learned potential": 176, "constitutions ranked by DFT": 12, "forms that DFT began to relax": 9}, "other_forms": [{"form": "[Sn(C₆H₄O₂)(OH)₃]⁻", "spin": "singlet", "shape": "trigonal bipyramidal", "donors": {"phenolic O of C₆H₄O₂": 2, "OH": 3}, "free_energy_above_it_with_no_outer_waters_kJ_per_mol": {"ωB97M-V": 5.1, "PBE0-D3(BJ)": -1.2, "r²SCAN-D4": 6.5, "LC-ωPBE-D3(BJ)": 0.2}}], "B3LYP-D4_harmonic_wavenumbers_cm⁻¹": "76i 42 67 88 107 114 140 154 160 178 185 189 200 228 230 258 261 321 466 472 511 511 541 547 552 575 582 630 635 757 758 803 817 829 853 869 875 945 987 1043 1109 1144 1222 1278 1289 1359 1478 1510 1569 1619 1634 3168 3175 3183 3192 3740 3791 3793 3797 3818", "B3LYP-D4_atoms_Å": "Sn 0.000 0.000 0.000; O -0.442 -0.196 -2.040; C 0.547 -0.825 -2.708; C 0.481 -1.079 -4.082; C 1.534 -1.738 -4.734; C 2.657 -2.149 -4.011; C 2.735 -1.902 -2.632; C 1.693 -1.243 -1.971; O 1.726 -0.985 -0.647; H -0.404 -0.753 -4.636; H 1.469 -1.928 -5.809; H 3.480 -2.663 -4.515; H 3.608 -2.218 -2.054; O 0.615 -0.276 1.913; O 0.700 1.915 -0.123; O -1.937 0.374 0.495; O -0.763 -2.277 0.077; H -0.054 0.049 2.534; H 0.608 2.245 -1.030; H -2.481 0.466 -0.303; H -0.034 -2.900 0.240; H -1.393 -2.423 0.802", "its_clusters_with_outer_waters": [{"hydrogen_bonds_given_to_the_outer_waters": 4, "hydrogen_bonds_taken_from_them": 8, "ωB97M-V_charge_on_them_e": -0.35, "B3LYP-D4_bonds_to_the_centre_Å": {"phenolic O of C₆H₄O₂": [2.09, 2.099], "OH": [2.044, 2.053, 2.075], "H₂O": [2.207]}, "ωB97M-V_chemical_potential_less_that_with_no_outer_waters_kJ_per_mol": -24.4}], "the_first_cluster's_B3LYP-D4_atoms_Å": "Sn 0.000 0.000 0.000; O -0.964 -0.426 -1.815; C -0.085 -0.675 -2.809; C -0.487 -0.934 -4.123; C 0.470 -1.184 -5.118; C 1.831 -1.177 -4.801; C 2.247 -0.920 -3.486; C 1.302 -0.669 -2.487; O 1.656 -0.417 -1.205; H -1.555 -0.936 -4.356; H 0.143 -1.384 -6.141; H 2.578 -1.372 -5.575; H 3.307 -0.912 -3.222; O 1.120 0.081 1.719; O 0.118 2.035 -0.390; O -1.779 0.195 0.988; O -0.097 -2.172 0.381; H 1.219 1.007 2.000; H 0.813 2.217 -1.041; H -2.490 0.411 0.350; H 0.783 -2.612 0.625; H -0.738 -2.362 1.118; O 0.698 3.171 1.988; H 0.472 2.872 1.069; H -0.027 2.783 2.530; O 3.589 -0.960 1.485; H 2.688 -0.560 1.622; H 3.982 -0.386 0.793; O 0.314 -1.370 3.833; H 0.275 -0.795 4.612; H 0.615 -0.789 3.079; O 2.074 -3.509 3.767; H 2.952 -3.076 3.878; H 1.431 -2.769 3.875; O 2.185 -3.298 1.006; H 2.798 -2.526 1.007; H 2.106 -3.507 1.970; O -2.194 3.274 -0.985; H -1.311 2.854 -0.798; H -2.059 3.802 -1.786; O 3.408 2.792 1.561; H 3.773 3.678 1.418; H 2.466 2.944 1.810; O 4.474 -2.053 3.821; H 5.270 -2.579 3.650; H 4.268 -1.609 2.961; O -1.919 -2.156 2.391; H -1.236 -1.934 3.064; H -2.092 -1.285 1.958; O -1.477 1.832 3.137; H -2.258 2.399 3.214; H -1.654 1.255 2.347; O -3.403 0.797 -1.383; H -3.079 1.724 -1.309; H -2.626 0.315 -1.744; O 3.927 0.990 -0.542; H 3.089 0.562 -0.834; H 3.666 1.660 0.129"}], "run_times": ["a search by a learned potential (OrbMol-v2, with a cheap continuum), with single points and forces by B3LYP-D4 in C-PCM water in PySCF, 2 runs (25 to 26 atoms): 468 to 629 s each on 8 vCPUs (Intel Xeon).", "relaxation of the likeliest forms by B3LYP-D4 in C-PCM water, in PySCF, 2 runs (25 to 26 atoms): 595 to 882 s each on 8 vCPUs (AMD EPYC).", "a search by a learned potential (OrbMol-v2, with a cheap continuum), with single points by B3LYP-D4 in C-PCM water in PySCF (3 atoms): 18 s on 8 vCPUs (AMD EPYC).", "relaxation of the likeliest forms by B3LYP-D4 in C-PCM water, in PySCF (3 atoms): 17 s on 4 vCPUs (AMD EPYC).", "vibrations by B3LYP-D4 in C-PCM water, in PySCF (3 atoms): 5 s on 4 vCPUs (AMD EPYC).", "def2-TZVPD single points in PySCF, in four functionals in SMD water, and in ωB97M-V also in C-PCM and a vacuum, 7 runs (3 to 23 atoms): 11 to 1,168 s each on 4 vCPUs (AMD EPYC, Intel Xeon).", "def2-TZVPD single points in PySCF, in four functionals in SMD water, and in ωB97M-V also in C-PCM and a vacuum, 2 runs (25 to 26 atoms): 727 to 764 s each on 8 vCPUs (AMD EPYC).", "vibrations by B3LYP-D4 in C-PCM water, in PySCF, 4 runs (19 to 23 atoms): 468 to 879 s each on 16 vCPUs (AMD EPYC, Intel Xeon).", "a search of outer waters by a learned potential (OrbMol-v2, with a cheap continuum), 2 runs (58 to 59 atoms): 838 to 1,826 s each on 32 vCPUs (AMD EPYC, Intel Xeon).", "relaxation with outer waters by B3LYP-D4 in C-PCM water, in PySCF, 2 runs (58 to 59 atoms): 1,141 to 1,520 s each on 16 vCPUs (AMD EPYC, Intel Xeon).", "vibrations with outer waters by B3LYP-D4 in C-PCM water, in PySCF, 6 runs (58 to 59 atoms): 1,889 to 2,474 s each on 32 vCPUs (AMD EPYC, Intel Xeon).", "def2-TZVPD single points in PySCF, in three functionals in SMD water, 2 runs (58 to 59 atoms): 1,431 to 1,548 s each on 32 vCPUs (AMD EPYC)."]}